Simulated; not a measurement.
{"formula": "BiCo2F9", "space_group": "C2", "property": "vacancy", "of": {"defect": "Co vacancy", "charge": 0}, "method": {"name": "r²SCAN+U (U = 2.3 eV on Co) supercell, relaxed in a fixed cell", "program": "dft", "known_error": ""}, "notes": ["Only the neutral defect was calculated, though in a crystal with a gap a charged one may cost less.", "The values leave out spin–orbit coupling.", "The remaining notes are on the crystal's structure and ground state.", "In our tests on five chlorides and bromides, the gap in r²SCAN with a U was up to 1.5 eV too narrow. We have tested no fluoride, whose gap may be several eV too narrow.", "r²SCAN+U can choose the wrong magnetic order, or give one to a crystal that really has none.", "With a U, an order of the d orbitals can distort a crystal far more than it really does."], "caution": "Some of these results are doubtful; see the notes after them.", "values": {"formation_energy_with_its_atom_put_in_its_element_eV": null, "element_as": null, "change_of_net_moment_muB": null}, "structure": {"cell": {"a": 8.575, "b": 5.222, "c": 7.346, "beta": 90.66}, "sites": [["Bi", "2a", 0, 0, 0], ["Co", "4c", 0.1688, 0.4986, 0.3539], ["F", "2b", 0, 0.6259, 0.5], ["F", "4c", 0.0213, 0.3375, 0.2079], ["F", "4c", 0.1612, 0.7841, 0.1806], ["F", "4c", 0.1749, 0.8499, 0.8032], ["F", "4c", 0.1907, 0.1859, 0.5063]], "relaxed_in": "r²SCAN+U (U = 2.3 eV on Co)", "starting_structure": "a calculated one, made by putting other elements into a structure from the Materials Project or the Crystallography Open Database and relaxing it with the learned potential PET-OMat"}, "ground_state": {"method": "r²SCAN+U", "program": "dft", "energy_above_hull_meV_per_atom": 44, "magnetic_order": "antiferromagnetic"}, "notes_on_the_results": {"notes": ["Those differ slightly, which adds to the error of any difference between the runs, and can by itself fail a check.", "Its energy isn't settled. It changes how the orbitals are filled over 5.0 Å away, so the supercell has left the crystal's state. In a supercell of 96 atoms that repeats every 11.5 Å, the calculation gave 7.14 eV for the vacancy, against Co's fitted energy. Relaxed again without the vacancy, the supercell stays 0.06 eV above the undistorted crystal, so the vacancy is set against the undistorted one, with only 0.05 eV taken off for that. The cell's net moment changed by 3.00 μB. A lone vacancy's energy in this crystal may be very different, so nothing here counts as a value. A learned potential (PET-OMat) gave DFT its first guess. Two further starting structures for DFT had a new bond between two of the vacancy's anions. Those gave no clearly lower form.", "The remaining notes are on the crystal's structure and ground state.", "The crystal's relaxation began in space group P321 with 12 atoms in the primitive cell, and didn't keep that symmetry."]}, "run_times": {"this_property": ["The learned potential PET-OMat, relaxations of a supercell with a vacancy (95 atoms, 1 defect position): 2.1 min on 16 vCPUs (Intel Xeon).", "r²SCAN+U relaxation in a fixed cell, with its SCF unconverged, 3 runs (8 k-points, spin-polarised): from 24 min (95 atoms) to 2.3 h (95 atoms, 10 steps) on 16 vCPUs, summing to 3.3 h.", "r²SCAN+U relaxation in a fixed cell, 3 runs (8 k-points, spin-polarised): from 3.9 h (95 atoms, 14 steps) to 5.1 h (95 atoms, 31 steps) on 32 vCPUs (AMD EPYC), summing to 14 h.", "r²SCAN+U relaxation in a fixed cell, 12 runs (95 atoms, 8 k-points, spin-polarised): from 8.9 min (12 steps) to 28 min (43 steps) on 16 vCPUs (AMD EPYC), summing to 3.1 h.", "r²SCAN+U single point (12 atoms, 64 k-points, spin-polarised): 25 s on 4 vCPUs (Intel Xeon).", "r²SCAN+U single point, 4 runs (spin-polarised): from 21 s (12 atoms, 144 k-points) to 8.5 min (96 atoms, 18 k-points) on 16 vCPUs (AMD EPYC), summing to 15 min.", "Together these used 556 vCPU-hours.", "Its runs, timed or not, include those on the perfect crystal, but not any shared ones behind its element's energy."]}}